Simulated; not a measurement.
{"formula": "Cu3NbTe4", "space_group": "P-43m", "property": "point defect", "of": {"defect": "Nb vacancy"}, "method": {"name": "r²SCAN+rVV10 supercell at one k-point, searched from several starting structures in PBEsol, corrected for its size, and set against HSE06's band edges", "program": "VASP 6.6.1, with our DFT code for the band edges and the permittivity, and pydefect 0.10.1 for the correction", "known_error": "This sort of defect wasn't checked systematically, but donors' levels deeper than 0.1 eV were 0.4 eV from measured ones on average, and anion vacancies' 0.6 eV; formation energies were 0.5 eV off for Schottky and Frenkel pairs, nearly all in halides, and a like calculation of neutral oxygen vacancies was 0.8 eV off."}, "notes": ["Charges from +1 to −5 were calculated, in a supercell of 48 atoms whose images lie 10.2 Å apart. There, at one mean-value k-point, away from Γ, VASP relaxed 38 defect structures with PBEsol, and then, with r²SCAN+rVV10, the best at each charge that the defect held. A relaxation stops, often at its first step in the second functional, once it is predicted to gain under 4 meV more in the first or 8 meV in the second, and that gain is counted. One that runs out of steps may have up to 50 meV left. The size correction (after Kumagai and Oba) uses a static permittivity of 9.8.", "At a charge of −3 or above, the vacancy's holes can bond the anions around it in many ways. So further starting structures brought those anions together, or moved one towards the empty site. The most promising new structures, if any, were also relaxed in r²SCAN+rVV10, and count where it finds them clearly lower. A still lower one isn't ruled out.", "The remaining notes are on the crystal's structure and ground state.", "r²SCAN+rVV10 puts Cu's and Ag's filled d levels too high, so such a compound's gap is typically 0.6 to 1.1 eV too narrow, and can close."], "caution": "Some of these results are doubtful; see the notes after them.", "structure": {"cell": {"a": 5.906}, "sites": [["Cu", "3c", 0, 0.5, 0.5], ["Nb", "1b", 0.5, 0.5, 0.5], ["Te", "4e", 0.2408, 0.2408, 0.2408]], "relaxed_in": "r²SCAN+rVV10", "starting_structure": "a calculated one from the Materials Project"}, "values": {"host_band_gap_eV": 1.52, "stable_charges": null, "transition_levels": [{"charges": "+1/0", "above_valence_band_eV": null, "below_conduction_band_eV": null}, {"charges": "0/-1", "above_valence_band_eV": null, "below_conduction_band_eV": null}, {"charges": "-1/-2", "above_valence_band_eV": null, "below_conduction_band_eV": null}], "formation_energy_with_fermi_level_at_valence_band_top_eV": {"+1": null, "0": null, "-1": null, "-2": 3.6, "-3": 5.4, "-4": 7.43}, "formation_energy_with_fermi_level_in_mid_gap_eV": null, "growth_for_these_energies": {"favours_the_defect": "most", "chemical_potentials_from_elements_at_0_K_eV": {"Nb": -2.21}, "in_equilibrium_with": ["elemental Te", "solid CuTe from the Materials Project"]}, "opposite_growth": {"chemical_potentials_from_elements_at_0_K_eV": {"Nb": -0.65}, "in_equilibrium_with": ["elemental Cu", "solid NbTe₂ from the Materials Project"], "adds_to_formation_energy_eV": 1.56}, "unpaired_electrons": {"+1": 0, "0": 1, "-1": 2, "-2": 3}}, "ground_state": {"method": "r²SCAN+rVV10", "program": "our DFT code", "energy_above_hull_meV_per_atom": 0, "magnetic_order": "none"}, "notes_on_the_results": {"notes": ["Aligned by the mean electrostatic potential, HSE06's valence-band top lies 0.34 eV below r²SCAN+rVV10's, and its conduction-band bottom 0.11 eV above r²SCAN+rVV10's, whose gap is 1.07 eV with the supercell's settings. These values leave out spin–orbit coupling, which narrows the ground state's gap by 0.08 eV. Unless it is said below, a deep level stays put while those edges move, so its depth changes by that edge's shift.", "At a charge of −2, with three unpaired electrons and 57% of the atoms' spin on four Te, its 4 nearest Te (at first 2.65 Å away) move about 0.15 Å inwards, and its 6 nearest Cu (at first 2.95 Å away) move by under 0.05 Å on average. At a charge of −1, with two unpaired electrons and 53% of the atoms' spin on three Te, its 4 nearest Te (at first 2.65 Å away) move about 0.2 Å inwards, and its 6 nearest Cu (at first 2.95 Å away) move by under 0.05 Å on average. At a charge of 0, with one unpaired electron and 39% of the atoms' spin on one Te, its 4 nearest Te (at first 2.65 Å away) move about 0.25 Å inwards, and its 6 nearest Cu (at first 2.95 Å away) move by under 0.05 Å on average. At a charge of +1, its 4 nearest Te (at first 2.65 Å away) move about 0.25 Å inwards, and its 6 nearest Cu (at first 2.95 Å away) move by under 0.05 Å on average.", "The following capture's numbers are only for information, and aren't settled, since the energy of one of its two charges isn't. At a charge of −1 the defect can capture a hole from the valence-band top, which frees 0.76 eV. The atoms then move, by 1.9 amu^½ Å in mass-weighted distance, and give 0.05 eV to phonons, so the emission peaks at 0.71 eV. They relax too little within the cell for the phonons' energy to be told from noise, but by a classical estimate the band is 0.13 eV wide at half its height at 300 K. As it came, that energy is 14 meV, for a Huang–Rhys factor of 3.9, which is only for information. The two states' parabolas cross 2.3 eV up, which is the classical barrier to capture without light. Any error in HSE06's gap passes into these energies. With so little relaxation the barrier can't be told from noise either. In our tests in GaN, this method's emission peaks were 0.15 to 0.9 eV too low.", "This method gives each carrier all of its band edge's move from r²SCAN to HSE06, or none of it, though a carrier may really take a part. Carriers that several atoms near the defect share are given none, which may leave the calculated state too low at a charge of +1, 0, −1 and −2. So the energy at a charge of +1, 0 or −1 turns on that, and isn't settled. That leaves the list of stable charges, the formation energy in mid-gap and the levels (+1/0), (0/−1) and (−1/−2) unsettled.", "With the Fermi level at the conduction-band bottom, Cu on Nb's site and a distant vacancy of Cu together seem to cost less, so there this vacancy may turn into such a pair.", "These numbers aren't settled, and are only for information. The charges that came out stable are +1, 0, −1 and −2. With the Fermi level at the valence-band top, the formation energy came out at 1.31 eV at a charge of +1, 1.68 eV at 0 and 2.44 eV at −1. Counted from the valence-band top, the runs put the level (+1/0) at 0.36 eV, the level (0/−1) at 0.76 eV and the level (−1/−2) at 1.16 eV. In mid-gap the formation energy came out at 1.68 eV.", "With the Fermi level at the valence-band top, the formation energy is 9.68 eV at a charge of −5. By these runs that charge is never stable, and in a larger cell the defect may not keep it.", "The size correction reaches 3.2 eV, so the energy at a charge of −3 and −4 is less sure. Each charge's spin was chosen at a k-point that splits degenerate levels, and in PBEsol unless another came close there, so a higher one may be the true one."]}, "run_times": {"this_property": ["Our DFT code, r²SCAN single point, 2 runs (8 atoms): 13 s (256 k-points) and 15 s (54 k-points) on 4 vCPUs.", "Our DFT code, r²SCAN single point with band energies, 3 runs (8 atoms): from 7 s (54 k-points, bands at 19 k-points) to 11 s (5×5×5 k-mesh, bands at 4 k-points) on 4 vCPUs (Intel Xeon), summing to 26 s.", "Our DFT code, HSE06 single point with band energies (8 atoms, 5×5×5 k-mesh, bands at 5 k-points): 77 s on 16 vCPUs (AMD EPYC).", "Our DFT code, r²SCAN DFPT Γ-point phonons, permittivity and Born charges with their ground state (8 atoms, 5×5×5 k-mesh, further k-points of its own for the field's response): 90 s on 16 vCPUs (AMD EPYC).", "pydefect, finite-size charge corrections, 48 runs: 2 to 4 s each on 4 vCPUs, summing to 2.2 min.", "Its runs, timed or not, include those on the perfect crystal, and any on an element, but not those behind its hull of competing phases."]}}